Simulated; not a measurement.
{"formula": "Ag5PTe4Br2", "space_group": "Amm2", "property": "relaxed structure and formation energy", "method": {"name": "r²SCAN+rVV10", "program": "dft"}, "notes": ["A learned potential took the relaxation's first steps, and DFT finished it. No distortion of lower symmetry was looked for, except any that an order of spins or orbitals brings, so the crystal may be unstable against one.", "The values with spin–orbit coupling rest on a further run, with no atom moved. All the others leave it out.", "The hull is built from a list of measured and predicted phases of these elements, in the same method. Most of those were relaxed by a learned potential and then loosely by DFT, which in a few left the potential's cell as it was.", "In our tests the cohesive energies of 22 transition metals missed by 0.4 eV per atom on average, and a compound carries its elements' errors in proportion.", "A label such as Ag1 counts that element's sites, in the structure's order.", "Our list of phases has no other structure of this formula, so none was compared.", "r²SCAN+rVV10 puts Cu's and Ag's filled d levels too high, so such a compound's gap is typically 0.6 to 1.1 eV too narrow, and can close."], "values": {"formation_energy_eV_per_atom": -0.141, "energy_above_hull_meV_per_atom": 45, "cohesive_energy_eV_per_atom": 2.84, "band_gap_eV": 0.73, "gap_is_direct": false, "least_direct_gap_eV": 0.94, "density_g_per_cm3": 6.3, "volume_Å3_per_atom": 27.24, "magnetic_order": "none", "formation_energy_with_spin_orbit_eV_per_atom": -0.136, "band_gap_with_spin_orbit_eV": 0.76, "least_direct_gap_with_spin_orbit_eV": 0.94, "dimensions_of_bonding": 3, "is_polar": true, "nearest_neighbours_Å": {"P–Te": 2.47, "Ag–Br": 2.74, "Ag–Te": 2.74}, "neighbours": {"Ag1": "2 Br at 2.74 Å and 2 Te at 2.75 Å [AgBr₂Te₂ tetrahedron, angles 95 to 115°]", "Ag2": "3 Te (1 at 2.74, 1 at 2.78 and 1 at 3.09 Å), 2 Br at 2.78 and 3.07 Å and 2 Ag at 3.42 Å", "P": "4 Te (2 at 2.47 and 2 at 2.51 Å)", "Te1": "1 P at 2.47 Å and 3 Ag (1 at 2.75 and 2 at 2.78 Å)", "Te2": "1 P at 2.51 Å and 4 Ag (2 at 2.74 and 2 at 3.09 Å)", "Br": "5 Ag (1 at 2.74, 2 at 2.78 and 2 at 3.07 Å)"}, "lowest_mixture_of_other_formulas": [{"formula": "Ag5Te2Br", "space_group": "Pnma", "share_of_atoms": 0.455, "formation_energy_eV_per_atom": -0.181, "structure_is_from": "the Materials Project"}, {"formula": "AgTe2Br", "space_group": "P2_1/c", "share_of_atoms": 0.439, "formation_energy_eV_per_atom": -0.227, "structure_is_by_analogy": true}, {"formula": "Ag3P11", "space_group": "Cm", "share_of_atoms": 0.106, "formation_energy_eV_per_atom": -0.044, "structure_is_from": "the Materials Project"}], "energy_above_that_mixture_meV_per_atom": 45}, "structure": {"cell": {"a": 8.205, "b": 12.367, "c": 6.443}, "sites": [["Ag", "2a", 0, 0, 0], ["Ag", "8f", 0.2644, 0.2036, 0.4693], ["P", "2b", 0.5, 0, 0.08], ["Te", "4c", 0.2475, 0, 0.2883], ["Te", "4e", 0.5, 0.1567, 0.8334], ["Br", "4d", 0, 0.1717, 0.7319]], "relaxed_in": "r²SCAN+rVV10", "before_relaxation": {"source": "a calculated one from the Open Quantum Materials Database", "space_group": "Amm2", "cell": {"a": 8.275, "b": 12.485, "c": 6.692}, "sites": [["Ag", "2a", 0, 0, 0], ["Ag", "8f", 0.271, 0.1948, 0.4907], ["P", "2b", 0.5, 0, 0.0847], ["Te", "4c", 0.2469, 0, 0.2861], ["Te", "4e", 0.5, 0.1605, 0.8514], ["Br", "4d", 0, 0.1715, 0.7348]]}}, "notes_on_the_results": {"notes": ["The formation energy is relative to fcc Ag, black P (measured enthalpies usually start from red P or else from white P, which lies higher), trigonal Te and solid Br₂.", "No moments survive from a start with parallel spins.", "The band gap is indirect, from a point near k = (0.5, 1, 0.33) to the zone-boundary point k = (0, 1, 0). The least direct gap lies at the zone-boundary point k = (0, 1, 0). Here k is in the reciprocal axes of the conventional cell."], "on_the_method": {"known_error": "On compounds with a large volume per atom in our tests, it missed measured formation enthalpies by 0.06 eV per atom and volumes by 1.7% on average. Its competing phases and elements may have used any of our builds. Put on one zero, their energies agreed within 0.13 meV per atom in nine of ten, but about one magnetic run in fifty ended in another state."}}, "run_times": {"relaxation_and_ground_state": ["The learned potential PET-MAD, first guess at the structure, which DFT may not use (12 atoms): 15 s on 4 vCPUs (AMD EPYC).", "r²SCAN+rVV10 single point, 3 runs (12 atoms): from 16 s (45 k-points) to 46 s (36 k-points, spin-polarised) on 4 vCPUs (Intel Xeon), summing to 90 s.", "r²SCAN+rVV10 single point (12 atoms, 192 k-points): 7 s on 16 vCPUs (AMD EPYC).", "r²SCAN+rVV10 relaxation (12 atoms, 72 k-points, 6 steps): 8 s on 16 vCPUs (AMD EPYC).", "r²SCAN+rVV10 single point with band energies, 2 runs (12 atoms, 72 k-points): 5 s (bands at 23 k-points) and 26 s (bands at 98 k-points) on 16 vCPUs.", "r²SCAN+rVV10+SOC single point with band energies (12 atoms, 45 k-points, bands at 11 k-points): 27 s on 16 vCPUs (Intel Xeon).", "Together these used 26 vCPU-minutes."]}}